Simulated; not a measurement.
{"formula": "HfVCu2Ge4", "space_group": "P4mm", "property": "magnetic ordering temperature, exchange couplings and magnons", "method": {"name": "r²SCAN linear response, with a classical Monte Carlo", "program": "The DFT code and UppASD 6.0.2"}, "notes": ["The spins are turned slightly, with all the electrons free to relax, and the energy is mapped on E = −Σ J e·e over pairs of unit vectors, so a positive J favours parallel spins.", "The model leaves out anisotropy, which can hold a collinear order against a small gain.", "The Curie–Weiss temperature is much rougher than an ordering temperature, and can have the wrong sign where couplings compete.", "A coupling's neighbours are the number of such pairs that an atom of its first site has, on average.", "The values leave out spin–orbit coupling."], "caution": "Some of these results are doubtful; see the notes after them.", "structure": {"cell": {"a": 3.68, "c": 8.883}, "sites": [["Hf", "1a", 0, 0, 0], ["V", "1b", 0.5, 0.5, 0.4615], ["Cu", "2c", 0.5, 0, 0.722], ["Ge", "1a", 0, 0, 0.5403], ["Ge", "1b", 0.5, 0.5, 0.9062], ["Ge", "2c", 0.5, 0, 0.2451]], "relaxed_in": "r²SCAN", "starting_structure": "a calculated one from the Open Quantum Materials Database"}, "values": {"curie_temperature_K": null, "mean_field_temperature_K": null, "curie_weiss_temperature_K": 1.9, "model_keeps_the_order": false, "magnon_bandwidth_meV": null, "mean_spins_with_what_they_induce_μB": {"V": 0.07}, "chief_couplings": [{"pair": "V–V", "distance_Å": 3.68, "neighbours": 4, "J_meV": -0.06}, {"pair": "V–V", "distance_Å": 5.2, "neighbours": 4, "J_meV": -0.03}, {"pair": "V–V", "distance_Å": 7.36, "neighbours": 4, "J_meV": 0.08}, {"pair": "V–V", "distance_Å": 8.23, "neighbours": 8, "J_meV": 0.03}, {"pair": "V–V", "distance_Å": 10.3, "neighbours": 8, "J_meV": -0.02}, {"pair": "V–V", "distance_Å": 11.64, "neighbours": 8, "J_meV": 0.02}]}, "ground_state": {"method": "r²SCAN", "program": "dft", "energy_above_hull_meV_per_atom": 51, "magnetic_order": "ferromagnetic", "kind_of_order_is_decided_in_this_method": false}, "notes_on_the_results": {"notes": ["No d or f shell in it has a moment of over 0.25 μB, so the model takes the atoms with the largest moments for its spins. Such moments needn't act as rigid spins, so its temperatures may be far off.", "In this calculation it is a metal.", "All of one atom's couplings add up to: V +0.50 meV. The model fades them out between 12 and 24 Å, and each sum is of the faded ones, though the chief couplings are given whole. Couplings that aren't listed change these sums markedly.", "Cooled in UppASD, the model ends in another collinear order, 0.14 meV per spin below this order. That gain is 36.3% of the cooled state's energy. In that state the V–V pairs at 9.62 Å that are parallel in this order have a mean cosine of −1.00, and the V–V pairs at 10.30 Å that are parallel in this order have a mean cosine of −1.00.", "In a classical Monte Carlo (UppASD) the cooled state orders at 2.6 K, against 3.0 K in mean field. Since that state isn't the collinear order that was calculated, neither of its temperatures is given as a value. Couplings from small turns may not hold so far from the calculated order, so they suggest only that turning some spins would lower it. Moments this small change their size as they turn, which the model leaves out, so the temperatures may be wrong by a factor of two or more.", "The response is on a k-mesh of 1,000 points, with a smearing of 0.1 eV.", "A metal's distant couplings converge slowly. In our test on 142 metals of up to 16 atoms, by the force theorem, a k-mesh 1.5 times as fine, with the couplings faded out by 36 Å, changed the mean-field temperature by a median 1%. It changed those stiffnesses and magnon speeds that we would give as values by a median 3%, and one in ten by over 14%, and it reversed the order's stability against small turns in 9 of the metals.", "The remaining notes are on the crystal's structure and ground state.", "The magnetic order is undecided, since the lowest states are too close to rank with confidence. DFT often gives a metal weak moments that the real one lacks, so this one's may not be real."]}, "run_times": {"this_property": ["r²SCAN single point (8 atoms, 128 k-points, spin-polarised, light settings): 11 s on 4 vCPUs (AMD EPYC).", "r²SCAN single point with exchange couplings (8 atoms, 1,000 k-points, spin-polarised): 8.8 min on 8 vCPUs (Intel Xeon).", "UppASD, classical Heisenberg Monte Carlo temperature scan with the model's ground state (1 spin and 242 couplings per cell, supercells of some thousands of spins): 4.3 min on 2 vCPUs (AMD EPYC).", "Together these used 80 vCPU-minutes."]}}